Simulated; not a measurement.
{"formula": "Ca2ScSbO6", "space_group": "P2_1/c", "property": "point defect", "of": {"defect": "O vacancy", "site": ["O", "4e", 0.3582, 0.211, 0.0519]}, "method": {"name": "DD-RSH-CAM supercell at one k-point, with the atoms held where r²SCAN left them after a search in PBEsol, and corrected for its size", "program": "Our DFT code for the hybrid's energies, with VASP 6.6.1 for the search and the defect's orbitals, our DFT code for the band gap and the permittivities, and pydefect 0.10.1 for the correction", "known_error": "Seven anion vacancies' levels were 0.2 eV from measured ones on average. Those checks against measurement, and any on this hybrid's levels in the notes, took its energies from VASP, and weren't repeated with our DFT code's, which are used here."}, "notes": ["The remaining notes are on the crystal's structure and ground state.", "The gap in r²SCAN is typically 20 to 30% too narrow, by our tests."], "caution": "Some of these results are doubtful; see the notes after them.", "structure": {"cell": {"a": 5.49, "b": 5.643, "c": 9.582, "beta": 124.96}, "sites": [["Ca", "4e", 0.2624, 0.05, 0.7497], ["Sc", "2a", 0, 0, 0], ["Sb", "2d", 0.5, 0, 0.5], ["O", "4e", 0.1615, 0.0329, 0.2574], ["O", "4e", 0.2583, 0.6974, 0.049], ["O", "4e", 0.3582, 0.211, 0.0519]], "relaxed_in": "r²SCAN", "starting_structure": "a calculated one from the Materials Project"}, "values": {"host_band_gap_eV": 7.49, "stable_charges": [2, 1, 0], "further_charges_may_be_stable": true, "transition_levels": [{"charges": "+2/+1", "above_valence_band_eV": 3.98, "below_conduction_band_eV": 3.51}, {"charges": "+1/0", "above_valence_band_eV": 3.99, "below_conduction_band_eV": 3.5}]}, "ground_state": {"method": "r²SCAN", "program": "our DFT code", "energy_above_hull_meV_per_atom": 0, "magnetic_order": "none"}, "notes_on_the_results": {"notes": ["Charges from +2 to 0 were calculated, in a supercell of 80 atoms whose images lie 11.0 Å apart. There, at one mean-value k-point, away from Γ, VASP relaxed eight defect structures with PBEsol, and then, with r²SCAN, the best at each charge that the defect held. A relaxation stops, often at its first step in the second functional, once it is predicted to gain under 4 meV more in the first or 8 meV in the second, and that gain is counted. One that runs out of steps may have up to 50 meV left. The size correction (after Kumagai and Oba) uses a static permittivity of 16 to 21 by axis. Of three sites it is on the one that is lowest at a charge of +2, by 0.01 and 0.07 eV in PBEsol. Its other charges were started only there, and on another site its levels may differ.", "VASP then ran DD-RSH-CAM on three of the defect's structures and on the perfect cell, with the atoms held. Those are the states that were stable in r²SCAN or might become so, and the hybrid hasn't tested any other charge. The valence-band top is the perfect cell's highest level, moved by r²SCAN's step from its k-point to the true top, and the gap of 7.5 eV is DD-RSH-CAM's by our DFT code. These values leave out spin–orbit coupling, which hardly changes the ground state's gap. DD-RSH-CAM's share of exact exchange falls from 100% at short range to 26% at long range, which is the inverse of the crystal's electronic permittivity, and is half way between at 0.3 Å. Our DFT code then ran each of VASP's DD-RSH-CAM supercells again, with its own PAW files, starting from VASP's spins, and sought no other spin. The hybrid's energies and forces, the potentials for its size corrections and the perfect cell's levels are all our DFT code's. VASP's runs give only the shapes and heights of the defect's orbitals, which decide whether a state counts, and the atoms' shares of the spin.", "As the Fermi level rises through the gap, the defect's charge goes from +2 to +1, then 0. (+2/+1) lies 3.98 eV above the valence-band top and 3.51 eV below the conduction-band bottom. (+1/0) lies 3.99 eV above the valence-band top and 3.50 eV below the conduction-band bottom. No negative state was found to be stable in the gap.", "Counting from the valence-band top, the study from r²SCAN's energies, in HSE06's gap of 5.8 eV, has (+2/+1) at 2.80 eV; (+1/0) at 2.85 eV. That puts (+2/+1) 2.99 eV and (+1/0) 2.93 eV below HSE06's conduction-band bottom.", "At a charge of +2, its nearest Sb (at first 1.99 Å away) moves about 0.2 Å outwards, its nearest Sc (at first 2.10 Å away) moves about 0.2 Å outwards, and its nearest Ca (at first 2.36 Å away) moves about 0.2 Å outwards. At a charge of +1, with one unpaired electron and 88% of the atoms' spin on one Sb and four O, its nearest Sb (at first 1.99 Å away) moves by under 0.05 Å on average, its nearest Sc (at first 2.10 Å away) moves about 0.2 Å outwards, and its nearest Ca (at first 2.36 Å away) moves about 0.15 Å outwards. At a charge of 0, its nearest Sb (at first 1.99 Å away) moves about 0.2 Å inwards, its nearest Sc (at first 2.10 Å away) moves about 0.15 Å outwards, and its nearest Ca (at first 2.36 Å away) moves about 0.1 Å outwards.", "At a charge of +1, DD-RSH-CAM leaves a force of 0.7 eV/Å, net of any in the perfect cell, on an atom, so that state might gain up to some tenths of an eV by relaxing.", "No run was made at a negative charge, since the search stops where PBEsol shows no level of the defect's own for more electrons, so such a state isn't ruled out.", "The charge +1 is stable by only 0.01 eV, which is within this method's error, so it may not be stable at all. In our tests on nine oxides of Zn, Cd or main-group metals, DD-RSH-CAM's gap was always wider than the measured one, by 0.7 eV on average. So this gap may be too wide, and levels may lie nearer one edge or both than is given."]}, "run_times": {"this_property": ["Our DFT code, r²SCAN DFPT permittivity and Born charges with their ground state (20 atoms, 36 k-points, further k-points of its own for the field's response): 17 s on 16 vCPUs (AMD EPYC).", "Our DFT code, RPA@r²SCAN dielectric matrix at one q-point with its ground state (20 atoms, 2 k-points, 1,015 empty bands, 150 eV screening cutoff): 20 s on 16 vCPUs (AMD EPYC).", "Our DFT code, DD-RSH-CAM single point (20 atoms, 24 k-points): 61 s on 16 vCPUs (AMD EPYC).", "Our DFT code, DD-RSH-CAM's screened stand-in single point with band energies (20 atoms, 24 k-points, bands at 1 k-point): 73 s on 16 vCPUs (AMD EPYC).", "Our DFT code, r²SCAN single point (20 atoms, 36 k-points): 13 s on 4 vCPUs (AMD EPYC).", "Our DFT code, HSE06 single point with band energies (20 atoms, 24 k-points, bands at 1 k-point): 56 s on 16 vCPUs (AMD EPYC).", "Our DFT code, r²SCAN single point with band energies (20 atoms, 72 k-points, bands at 4 k-points): 20 s on 4 vCPUs (AMD EPYC).", "Our DFT code, r²SCAN DFPT Γ-point phonons, permittivity and Born charges with their ground state (20 atoms, 36 k-points, further k-points of its own for the field's response): 42 s on 16 vCPUs (AMD EPYC).", "pydefect, finite-size charge corrections, 12 runs: 2 to 3 s each on 4 vCPUs, summing to 26 s.", "Our DFT code, DD-RSH-CAM single point of a supercell, 4 runs (1 k-point): from 2.8 min (79 atoms) to 25 min (79 atoms, spin-polarised) on 4 vCPUs (Intel Xeon), summing to 44 min.", "Its runs, timed or not, include those on the perfect crystal, and the semilocal search for the defect's structures."]}}